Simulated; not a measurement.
{"formula": "La3Ir2Ga3", "space_group": "Cmcm", "property": "electric field gradients and quadrupole couplings", "method": {"name": "r²SCAN", "program": "dft", "known_error": "These runs use's own PAW data, which differ from the ground state's."}, "notes": ["The gradients are for atoms at rest. Vzz is the tensor's principal value of largest size. A coupling is the size of eQVzz/h, for the isotope's tabulated quadrupole moment Q (Stone, IAEA, INDC(NDS)-0833, 2021). A site's number counts its element's sites in the structure's order.", "Spin–orbit coupling is left out, which can move the gradients at and beside Ir. In our tests it moved some heavy elements' by next to nothing, and Bi's in Bi₂Se₃ by over half."], "caution": "Some of these results are doubtful; see the notes after them.", "values": {"sites": {"La1": {"Vzz_1e21_V_per_m2": -4.35, "asymmetry": 0.29, "isotope": "139La", "quadrupole_coupling_size_MHz": 21.7, "highest_NQR_line_MHz": 4.61}, "La2": {"Vzz_1e21_V_per_m2": 10.1, "asymmetry": 0.65, "isotope": "139La", "quadrupole_coupling_size_MHz": 50.1, "highest_NQR_line_MHz": 10.3}, "Ir": {"Vzz_1e21_V_per_m2": 18.1, "asymmetry": 0.93, "Vzz_axis": "at 87° to its shortest bond (to Ga)", "isotope": "191Ir", "quadrupole_coupling_size_MHz": 357, "highest_NQR_line_MHz": 202}, "Ga1": {"Vzz_1e21_V_per_m2": 4.6, "asymmetry": 0.14, "isotope": "69Ga", "quadrupole_coupling_size_MHz": 19.0, "highest_NQR_line_MHz": 9.55}, "Ga2": {"Vzz_1e21_V_per_m2": 5.61, "asymmetry": 0.55, "isotope": "69Ga", "quadrupole_coupling_size_MHz": 23.2, "highest_NQR_line_MHz": 12.2}}}, "structure": {"cell": {"a": 4.251, "b": 11.056, "c": 15.682}, "sites": [["La", "4c", 0, 0.1616, 0.25], ["La", "8f", 0, 0.4396, 0.1055], ["Ir", "8f", 0, 0.2752, 0.6126], ["Ga", "4c", 0, 0.8646, 0.25], ["Ga", "8f", 0, 0.1623, 0.0343]], "relaxed_in": "r²SCAN", "starting_structure": "a calculated one from the Alexandria database"}, "ground_state": {"method": "r²SCAN", "program": "dft", "energy_above_hull_meV_per_atom": 35, "magnetic_order": "none"}, "notes_on_the_results": {"notes": ["By Löwdin's projections in the DFT code, Ir's d orbitals hold 8.10 electrons, and dxy + dx²−y² − (dxz + dyz)/2 − dz² is −0.05, with z along the axis of Vzz. These counts move charge from anions to cations, so they compare only between sites with like neighbours, and to about 0.03 electron. A positive imbalance makes Vzz more positive, but uneven p orbitals, which aren't counted, often outweigh it.", "The gradient at Ir is less sure than the known error says.", "At La1, La2, Ga1 and Ga2, a coarser mesh of k-points may change the gradient by up to a quarter, or by 0.04 × 10²¹ V/m² where it is small.", "Where the asymmetry is near 1, Vzz's sign and axis say little."]}, "run_times": {"this_property": ["r²SCAN single point with electric field gradients (16 atoms, 576 k-points): 3.3 min on 4 vCPUs (Intel Xeon).", "r²SCAN single point with electric field gradients on a coarser k-mesh as a check (16 atoms, 288 k-points): 83 s on 4 vCPUs (Intel Xeon).", "r²SCAN single point (16 atoms, 288 k-points): 29 s on 16 vCPUs (AMD EPYC).", "Together these used 27 vCPU-minutes."]}}